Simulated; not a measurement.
{"formula": "MnIrPd6", "space_group": "Fm-3m", "property": "plasma frequency and Fermi velocity", "method": {"name": "r²SCAN", "program": "The DFT code and BoltzTraP2 26.3.1", "known_error": "In our tests on 28 metals, its plasma frequencies missed the measured ones by 13% in the median and were mostly too high, most of all in the magnets Fe and FeSn, at 1.7 and 2.6 times the measured."}, "notes": ["BoltzTraP2 interpolated the bands from 10500 irreducible k-points. The sums over the Fermi surface are at 300 K, without spin–orbit coupling, averaged over magnetic domains. The plasma frequency is Drude's, unscreened. All electrons are taken to have one mean free path λ, which isn't calculated. Correlations that make electrons heavier are left out.", "These are the figures of the magnetic order that is given, and can change much with that order.", "The remaining notes are on the crystal's structure and ground state.", "r²SCAN can give a metal moments that are too large, or that the real one lacks, and can choose the wrong order."], "structure": {"cell": {"a": 7.788}, "sites": [["Mn", "4a", 0, 0, 0], ["Ir", "4b", 0.5, 0.5, 0.5], ["Pd", "24d", 0, 0.25, 0.25]], "relaxed_in": "r²SCAN", "starting_structure": "a calculated one from the Open Quantum Materials Database"}, "values": {"plasma_frequency_eV": 5.07, "rms_fermi_velocity_1e5_m_per_s": 3.65, "resistivity_times_mean_free_path_1e-16_ohm_m2": 7.89}, "ground_state": {"method": "r²SCAN", "program": "dft", "energy_above_hull_meV_per_atom": 58, "magnetic_order": "antiferromagnetic"}, "notes_on_the_results": {"notes": ["On their own k-mesh, these sums have 1.09 states per eV and atom at the Fermi level."]}, "run_times": {"this_property": ["r²SCAN single point with band energies, 78 runs (16 atoms, 512 k-points, spin-polarised): from 31 s (bands at 40 k-points) to 83 s (bands at 259 k-points) on 16 vCPUs (AMD EPYC), summing to 78 min.", "BoltzTraP2, band interpolation and Boltzmann transport, 5 runs (16 atoms): from 7 s (36 bands, 100 irreducible k-points) to 33 s (36 bands, 1,443 irreducible k-points) on 4 vCPUs (Intel Xeon), summing to 76 s.", "BoltzTraP2, band interpolation and Boltzmann transport, 2 runs (16 atoms, 36 bands): 1.7 min (3,888 irreducible k-points) and 12 min (10,500 irreducible k-points) on 32 vCPUs.", "Together these used 28 vCPU-hours."]}}